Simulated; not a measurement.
{"property": "migration barrier of a dopant or an impurity", "host": "AlAs", "host_structure": "zinc-blende", "guest": "Fe", "defect": "interstitial Fe", "charge": 0, "unpaired_electrons": 2, "choice_of_charge": "A rough first look in r²SCAN tried the charges +3, +2, +1 and 0. This one was taken as the lowest of those over part of the gap. It needn't be the stable one at a given Fermi level.", "definition": "The highest point of the lowest path that was found on which the guest can travel without end in at least one direction, counted from the defect's lowest form (a form is a relaxed local minimum), at a fixed charge and spin. As for diffusion in equilibrium, the path needn't pass through that form, though a guest that starts there has to get out of it first. The guest may take a host atom's site while that atom stays beside it (within 3.3 Å for the lowest form, unless the path has a lower one, and about 4.7 Å on the way, or 0.3 Å more in the larger cell). It leaves out the energy to form the defect, and any trapping at others.", "method": "Plane-wave PAW DFT in our DFT code, on the host's r²SCAN lattice, with the supercell fixed and all atoms free. Forms were relaxed from many starts and joined by climbing-image elastic bands, in r²SCAN at 420 eV, in 64 sites with 2×2×2 k-points. The search then went on from its low forms and hops in 216 sites with one mean-value k-point. In all it took 108 relaxations and 45 bands in r²SCAN. r²SCAN's barrier is from single points on the deciding structures, at 520 eV with 2×2×2 k-points. HSE06's adds to each of those the change from r²SCAN to HSE06 in the 64-site cell, where both relaxed the forms and the bands. HSE06 had no search of its own. The number of unpaired electrons was held, and a path on which it changes could be lower. There is no zero-point, thermal, spin–orbit or added dispersion term.", "known_errors": "Against measured barriers of interstitials, r²SCAN missed 13 in covalent semiconductors, mostly silicon, by 0.11 eV on average (at worst 0.75 too low); 5 of H, Li and He in TiO₂, SnO₂ and In₂O₃ by 0.42 eV on average (at worst 1.15 too low); and 10 loosely measured ones, most in nitrides, by 0.43 eV on average (at worst 1.15 too low). HSE06 did about as well. None was of a halogen or in HfO₂, ZrO₂ or Al₂O₃, and a measured barrier can include trapping or be along a harder direction. The search can miss a lower form or path. A second one, with other random starts and twice the effort, moved 3 of 97 barriers by over 0.1 eV. VASP, on the same structures, came within 0.02 eV of 18 r²SCAN barriers of closed-shell defects in hosts with a gap, on average, and 0.11 at worst.", "migration_barrier_eV": {"r2SCAN": 0.7, "HSE06": 0.65}, "r2SCAN_barrier_is_for_travel": "in all three dimensions", "directions": {"about": "These are r²SCAN's as relaxed, and those by extent count from form A. Directions and planes are in the conventional cell, and stand for their equivalents, which together may span more dimensions than one path does. All but the lowest had a lighter search, and so are upper bounds.", "r2SCAN_barriers_by_extent_of_travel_eV": {"in all three dimensions": 0.69}}, "path": {"about": "Structures and energies here are r²SCAN's as relaxed, before the final single points, and energies count from form A. A letter stands for all of a form's copies by symmetry, and a hop may be taken either way. Up to five of the lowest forms are listed, with those on the path. Other atoms than those named may lie well off their sites.", "forms": {"A": {"r2SCAN_energy_eV": 0.0, "is": "Fe between the sites. Nearest to the guest are 4 Al at 2.50 to 2.51 Å and 6 As at 2.84 Å."}, "B": {"r2SCAN_energy_eV": 0.28, "is": "Fe between the sites. Nearest to the guest are 3 As at 2.45 Å, 3 Al at 2.53 Å and 1 As at 2.94 Å."}}, "hops": [{"hop": 1, "between": ["A", "B"], "largest_moves": "Fe by 1.9 Å", "r2SCAN_energies_along_it_eV": [0.0, 0.23, 0.69, 0.44, 0.27], "is_the_highest": true, "its_moments_or_occupations_change_on_the_way": true}, {"hop": 2, "between": ["B", "B"], "largest_moves": "Fe by 0.9 Å", "r2SCAN_energies_along_it_eV": [0.27, 0.32, 0.4, 0.33, 0.27]}], "a_sequence_of_hops_that_repeats": [1, 2, 1], "at_the_highest_saddle": "Nearest to the guest are 3 Al at 2.44 Å and 3 As at 2.49 to 2.50 Å."}, "other_spins_with_energies_over_this_lowest_form": [{"unpaired_electrons": 4, "lowest_form_eV": {"r2SCAN_in_the_smaller_cell": 0.63}, "top_of_its_path_eV": {"r2SCAN_in_the_smaller_cell": 1.23}}], "r2SCAN_as_relaxed_by_sites_in_the_supercell_eV": {"64": 0.7, "216": 0.69, "64, for the larger cell's form and saddle": 0.7}, "structures": {"about": "The cells are the host's r²SCAN ones. The atoms are those within 4.5 Å of the guest, in Å from it, as r²SCAN relaxed them. The saddle needn't lie beside the lowest form.", "space_group": "F-43m (216)", "conventional_cell_ang": [[5.678, 0.0, 0.0], [0.0, 5.678, 0.0], [0.0, 0.0, 5.678]], "supercell_ang": [[0.0, 0.0, 17.034], [17.034, 0.0, 0.0], [0.0, 17.034, 0.0]], "lowest_form": ["Fe 0.00 0.00 0.00", "Al 1.44 1.44 -1.44", "Al -1.45 1.44 1.45", "Al -1.45 -1.45 -1.44", "Al 1.44 -1.45 1.45", "As 2.84 0.00 0.00", "As 0.00 2.84 0.00", "As 0.00 0.00 -2.84", "As 0.00 0.00 2.84", "As -2.84 0.00 0.00", "As 0.00 -2.84 0.00"], "highest_saddle": ["Fe 0.00 0.00 0.00", "Al 0.97 -0.97 2.02", "Al -2.02 -0.97 -0.97", "Al 0.96 2.02 -0.97", "As 2.39 0.49 0.49", "As -0.49 0.49 -2.39", "As -0.49 -2.40 0.49", "Al -1.88 1.88 1.88", "As -0.49 0.49 3.37", "As -3.37 0.49 0.49", "As -0.49 3.37 0.49", "Al 3.78 -0.94 -0.94", "Al 0.93 -0.94 -3.78", "Al 0.94 -3.78 -0.94", "As 2.35 -2.35 -2.35"]}, "warnings_in_any_run_including_those_set_aside": {"cutoff_below_recommended": "The cutoff of 420 eV is below the recommended 500 eV.", "changed_orbitals": "An atom's p, d or f electrons moved to other orbitals or atoms between two SCF runs.", "neb_electronic_states": "The barrier may be based on energies from two different electronic states.", "neb_end_point": "The last end point is at least 0.294 eV higher than another geometry on the same side of the energy maximum, so the barrier from this end point is underestimated.", "barrier_in_doubt": "Irregular forces or failed SCFs left it unclear whether the highest-energy image is a first-order saddle point."}, "run_times": ["a first look at one charge, with several r²SCAN relaxations side by side, in our DFT code (65 atoms): 1,637 s on 16 vCPUs (AMD EPYC).", "a stretch of the search, which is many r²SCAN relaxations and elastic bands, in our DFT code, 13 runs (65 atoms): 3,072 to 12,623 s each on 16 vCPUs (AMD EPYC, Intel Xeon).", "r²SCAN single point, in our DFT code, 8 runs (65 atoms): 38 to 203 s each on 16 vCPUs (AMD EPYC, Intel Xeon).", "a stretch of the search, which is many r²SCAN relaxations and elastic bands, in our DFT code (217 atoms): 4,995 s on 32 vCPUs (AMD EPYC).", "r²SCAN single point, at the higher cutoff and on the finer mesh, in our DFT code, 2 runs (217 atoms): 683 to 1,121 s each on 16 vCPUs (AMD EPYC).", "relaxations in r²SCAN and then in HSE06, in our DFT code (65 atoms): 493 s on 16 vCPUs (AMD EPYC).", "elastic bands in r²SCAN and then in HSE06, with their ends' relaxations, in our DFT code (65 atoms): 1,299 s on 32 vCPUs (AMD EPYC).", "HSE06 single point, in our DFT code (65 atoms): 867 s on 16 vCPUs (AMD EPYC)."]}